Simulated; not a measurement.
{"formula": "Cu3MgScSe4", "space_group": "P-43m", "property": "Bader charges", "method": {"name": "r²SCAN, with Bader's analysis of the density", "program": "our DFT code", "known_error": "In our tests on over 100 crystals, our DFT code's and VASP's mean charges of an element differed by 0.01 e in the median, and by about 0.3 e at most, in perchlorates, where our DFT code's match a calculation with all the electrons."}, "notes": ["A Bader charge is not an oxidation state: in a salt it's usually smaller, and in an alloy it also counts how the atoms share the space.", "Our own script averages the atoms' charges, and gives any maximum of the density on a bond between two like atoms of a non-metal or metalloid to those atoms.", "The remaining notes are on the crystal's structure and ground state.", "r²SCAN puts Cu's and Ag's filled d levels too high, so such a compound's gap is typically 0.6 to 1.1 eV too narrow, and can close."], "values": {"mean_charges_e": {"Cu": 0.33, "Mg": 1.67, "Sc": 1.64, "Se": -1.07}, "mean_basin_volumes_Å3": {"Cu": 16.3, "Mg": 6.7, "Sc": 10.6, "Se": 32.6}}, "structure": {"cell": {"a": 5.816}, "sites": [["Cu", "3c", 0, 0.5, 0.5], ["Mg", "1a", 0, 0, 0], ["Sc", "1b", 0.5, 0.5, 0.5], ["Se", "4e", 0.252, 0.252, 0.252]], "relaxed_in": "r²SCAN", "starting_structure": "a calculated one from the Alexandria database"}, "ground_state": {"method": "r²SCAN", "program": "our DFT code", "energy_above_hull_meV_per_atom": 96, "magnetic_order": "none"}, "run_times": {"this_property": ["Our DFT code, r²SCAN single point with Bader charges (9 atoms, 256 k-points): 15 s on 4 vCPUs (AMD EPYC)."]}}